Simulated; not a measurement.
{"formula": "Fe10ZnAl5", "space_group": "I422", "property": "magnetic ground state among collinear orders", "method": {"name": "r²SCAN", "program": "dft", "known_error": "On metals of V to Ni other than oxides and halides in our tests, it told rightly whether a magnet has a net moment or is an antiferromagnet in 82 of 96, made strong magnets' net moments 14% too large on average, and gave moments to 13 of 22 that have no magnetic order. Its competing phases and elements may have used any of our builds. Put on one zero, their energies agreed within 0.13 meV per atom in nine of ten, but about one magnetic run in fifty ended in another state."}, "notes": ["The moments are spins alone, and a site's is that within a sphere whose radius is about 0.4 of its atom's shortest bond.", "A label such as Fe1 counts that element's sites, in the structure's order.", "r²SCAN puts the magnetic metals Cr, Fe and Co too low in energy beside many of their compounds, so one that has been made can seem unstable, most of all where that element is among its competing phases.", "Plain r²SCAN's moments in the antiferromagnetic metals that we tested were about right where the measured ones are large, but 1 to 2 μB too high where those are about 2 μB or less. Plain r²SCAN also gives moments, small or large, to many metals that have no magnetic order."], "caution": "Some of these results are doubtful; see the notes after them.", "structure": {"cell": {"a": 9.334, "c": 4.652}, "sites": [["Fe", "4c", 0, 0.5, 0], ["Fe", "16k", 0.071, 0.2384, 0.2491], ["Zn", "2a", 0, 0, 0], ["Al", "2b", 0, 0, 0.5], ["Al", "8j", 0.1724, 0.6724, 0.25]], "relaxed_in": "r²SCAN", "starting_structure": "a calculated one from the Alexandria database"}, "values": {"magnetic_order": "antiferromagnetic", "kind_of_order_is_decided_in_this_method": false, "net_moment_μB_per_formula_unit": 0.0, "site_moments_μB": {"Fe1": [2.74, -2.74], "Fe2": [2.62, -2.62], "Al2": [0.12, -0.12, 0.06, -0.06]}, "list_of_orders": [{"order": "parallel spins", "energy_meV_per_magnetic_atom": 0}, {"order": "the ground state's order (spins opposed in none of the Fe1–Fe1 pairs at 2.32 Å, none of the Fe1–Fe2 pairs at 2.79 Å and half of the Fe2–Fe2 pairs at 3.18 Å)", "energy_meV_per_magnetic_atom": 1.8}, {"order": "spins opposed in none of the Fe1–Fe1 pairs at 2.32 Å, none of the Fe1–Fe2 pairs at 2.79 Å and all of the Fe2–Fe2 pairs at 3.18 Å", "energy_meV_per_magnetic_atom": 40}, {"order": "spins opposed in all of the Fe1–Fe1 pairs at 2.32 Å, half of the Fe1–Fe2 pairs at 2.79 Å and none of the Fe2–Fe2 pairs at 3.18 Å", "energy_meV_per_magnetic_atom": 189}]}, "ground_state": {"method": "r²SCAN", "program": "dft", "energy_above_hull_meV_per_atom": 148}, "notes_on_the_results": {"notes": ["By their coarse meshes of k-points, the list's energies can be several meV off.", "The magnetic order is undecided, since the lowest states are too close to rank with confidence. One of them has a net moment of 23.6 μB per formula unit, and the values are for another. Spins are parallel out to 2.78 Å, and opposed in half of the Fe2–Fe2 pairs at 3.21 Å and in half at 3.28 Å.", "This is the lowest state found from 13 collinear starts. The list's distances and energies, per Fe, are from rougher runs with fewer k-points, on the structure relaxed from parallel spins. With the two compared states relaxed and with the full k-points, this state lies 1.8 meV per Fe below parallel spins. The list leaves out further states, from +141 up.", "In its magnetic order, a distortion strains the crystal by up to 0.5% and shifts atoms by up to 0.02 Å, which is averaged out in the structure that is given."]}}